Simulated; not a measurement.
{"formula": "BaMgNiH4", "space_group": "P2_13", "property": "band gap under pressure", "method": {"name": "r²SCAN, from cells of slightly less and more volume with the shape and atoms relaxed, at 0 K", "program": "dft", "known_error": "In our tests of r²SCAN on nine mostly stiff crystals without moments, the gap's dE/d ln V was on average 1.0 eV from the measured one and its dE/dP 7 meV per GPa, though a soft crystal's error per GPa can be many times that."}, "notes": ["The remaining notes are on the crystal's structure and ground state.", "The gap in r²SCAN is typically 20 to 30% too narrow, by our tests."], "caution": "Some of these results are doubtful; see the notes after them.", "values": {"gap_slope_with_pressure_meV_per_GPa": 10.7, "gap_slope_with_log_volume_eV": -0.54, "least_direct_gap_slope_with_log_volume_eV": -0.9, "hydrostatic_bulk_modulus_GPa": 50.4}, "structure": {"cell": {"a": 7.098}, "sites": [["Ba", "4a", 0.3388, 0.3388, 0.3388], ["Mg", "4a", 0.6462, 0.6462, 0.6462], ["Ni", "4a", 0.0739, 0.0739, 0.0739], ["H", "4a", 0.9442, 0.9442, 0.9442], ["H", "12b", 0.0264, 0.5968, 0.2286]], "relaxed_in": "r²SCAN", "starting_structure": "a guess, made by putting other elements into another crystal's structure, and relaxing or resizing it with learned potentials"}, "ground_state": {"method": "r²SCAN", "program": "dft", "energy_above_hull_meV_per_atom": 0, "band_gap_eV": 1.77, "magnetic_order": "none"}, "notes_on_the_results": {"notes": ["With 2% less and more volume (steps of 0.02 in ln V), and the shape and atoms relaxed, the pressure changes by +1.05 and −0.96 GPa, which is a bulk modulus of 50.4 GPa.", "The r²SCAN gap changes by +10 meV when squeezed and by −11 meV when stretched, so dE/d ln V is −0.54 eV and dE/dP is 10.7 meV per GPa.", "The least direct gap changes by +18 meV when squeezed and by −18 meV when stretched, so its dE/d ln V is −0.90 eV and its dE/dP is 17.9 meV per GPa.", "A slope of under 1 eV in the volume is within the method's error, so even its sign is unsure."]}, "run_times": {"this_property": ["r²SCAN relaxation in a fixed cell, 3 runs (28 atoms, 108 k-points): from 8 s (1 step) to 9 s (4 steps) on 16 vCPUs (AMD EPYC), summing to 25 s.", "r²SCAN single point with band energies, 3 runs (28 atoms, 32 k-points, bands at 20 k-points): 7 to 11 s each on 16 vCPUs, summing to 27 s.", "Together these used 14 vCPU-minutes."]}}